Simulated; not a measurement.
{"formula": "InSbS3", "space_group": "C2/m", "property": "band gap", "method": {"name": "HSE06, without phonons or spin–orbit coupling, but for the values that name the coupling", "program": "dft", "known_error": "In our tests on 150 semiconductors to which it gave 1 to 4 eV, HSE06 missed the measured gap by 0.3 eV on average, and was up to about 1 eV too narrow in ionic ones."}, "notes": ["HSE06's band edges were sought on its k-mesh, at points where the ground state's bands lie at or near their edges, and where its own levels pointed to a narrower gap. So a place that symmetry doesn't fix is usually taken from those bands, and is only rough.", "The change that spin–orbit coupling makes to the gap is from HSE06 made self-consistent with it.", "Coordinates of k are in the reciprocal axes of the conventional cell."], "caution": "The crystal's structure or ground state is in some doubt; see the notes after the results.", "structure": {"cell": {"a": 18.943, "b": 3.984, "c": 6.471, "beta": 93.37}, "sites": [["In", "4i", 0.1053, 0, 0.0679], ["Sb", "4i", 0.4043, 0, 0.4342], ["S", "4i", 0.0165, 0, 0.7559], ["S", "4i", 0.1734, 0, 0.4185], ["S", "4i", 0.3317, 0, 0.0951]], "relaxed_in": "r²SCAN+rVV10", "starting_structure": "a calculated one from the Alexandria database"}, "values": {"band_gap_eV": 1.7, "gap_type": "indirect", "valence_top_at": "near k = (0, 0.26, 0.49)", "conduction_bottom_at": "near k = (0.71, 0, 0.04)", "least_direct_gap_eV": 1.92, "least_direct_gap_at": "Γ", "band_gap_with_spin_orbit_eV": 1.67, "least_direct_gap_with_spin_orbit_eV": 1.88}, "ground_state": {"method": "r²SCAN+rVV10", "program": "dft", "energy_above_hull_meV_per_atom": 99, "band_gap_eV": 1.31, "band_gap_with_spin_orbit_eV": 1.28, "magnetic_order": "none"}, "notes_on_the_results": {"notes": ["The remaining notes are on the crystal's structure and ground state.", "The crystal lies 99 meV per atom above another structure of this formula, one from the Materials Project in space group Pnma."]}, "run_times": {"this_property": ["HSE06 single point with band energies, 2 runs (10 atoms): 11 s (25 k-points, bands at 2 k-points) and 41 s (100 k-points, bands at 9 k-points) on 16 vCPUs (AMD EPYC).", "HSE06+SOC single point with band energies (10 atoms, 25 k-points, bands at 2 k-points): 1.8 min on 16 vCPUs (AMD EPYC).", "Together these used 42 vCPU-minutes."]}}